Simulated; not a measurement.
{"formula": "SnHPO4", "space_group": "P2_1/c", "property": "one free layer's structure and bands, and the energy to peel it off the crystal", "method": {"name": "r²SCAN+rVV10, with HSE06 for the gap that is marked so", "program": "dft", "known_error": "In our tests its exfoliation energies lay within the wide scatter of measurements for three crystals and 35% under the one measurement for a fourth, the gaps of 11 monolayers were on average a fifth narrower than tunnelling spectra give on a substrate (which itself narrows them), and the ionisation energies of three dichalcogenides were within 0.15 eV of the usual values on a substrate, so that with the narrow gaps their affinities came out 0.4 to 0.6 eV too large, while wide-gap BN's ionisation energy was 1.5 eV too small. Those tests were all without HSE06."}, "notes": ["Energies are for each Å² that the layer has in the crystal.", "The layers touch through hydrogen atoms and may be held by hydrogen bonds, which hold none of the crystals in our tests.", "Here k is in the reciprocal vectors of the layer's cell.", "The layer's other figures leave out spin–orbit coupling.", "The shortest contact between the crystal's layers is H–O.", "The layer was relaxed with about 14 Å of vacuum between its images, keeping its symmetry, and wasn't tested for distortions or unstable vibrations. Its cell is converged to about 0.3% by its stress, with any steps made between relaxations in fixed cells.", "The space group and the ground state are the bulk crystal's, as are the sizes of the errors in the later notes, though their warnings about the method hold for the layer too.", "The remaining notes are on the crystal's structure and ground state.", "The gap in r²SCAN+rVV10 is typically 20 to 30% too narrow, by our tests."], "caution": "Some of these results are doubtful; see the notes after them.", "values": {"exfoliation_energy_meV_per_Å2": null, "exfoliation_energy_without_relaxing_the_layer_meV_per_Å2": 56.7, "layer_band_gap_eV": null, "layer_spacing_in_the_crystal_Å": 6.72, "shortest_contact_between_layers_Å": 1.54}, "structure": {"free_layer": {"layer_group_in_its_standard_setting": "p11a", "cell": {"a": 4.567, "b": 6.1, "gamma": 98.47}, "columns": ["element", "x", "y", "height_Å"], "atoms": [["Sn", 0.963, 0.3374, -1.439], ["Sn", 0.963, 0.8374, 1.439], ["H", 0.669, 0.7177, -2.12], ["H", 0.669, 0.2177, 2.12], ["P", 0.3971, 0.9479, -1.331], ["P", 0.3971, 0.4479, 1.331], ["O", 0.4991, 0.7834, -2.409], ["O", 0.2451, 0.11, -2.135], ["O", 0.6748, 0.0596, -0.59], ["O", 0.1869, 0.8068, -0.374], ["O", 0.1869, 0.3068, 0.374], ["O", 0.6748, 0.5596, 0.59], ["O", 0.2451, 0.6099, 2.135], ["O", 0.4991, 0.2834, 2.409]], "relaxed_in": "r²SCAN+rVV10"}, "bulk_crystal": {"cell": {"a": 4.595, "b": 13.431, "c": 5.753, "beta": 98.37}, "sites": [["Sn", "4e", 0.0609, 0.1552, 0.119], ["H", "4e", 0.4118, 0.0131, 0.7093], ["P", "4e", 0.4184, 0.6506, 0.9251], ["O", "4e", 0.186, 0.7183, 0.7864], ["O", "4e", 0.3127, 0.2135, 0.4658], ["O", "4e", 0.3039, 0.59, 0.1151], ["O", "4e", 0.4878, 0.0805, 0.7699]], "relaxed_in": "r²SCAN+rVV10", "starting_structure": "a measured one from the Crystallography Open Database"}}, "ground_state": {"method": "r²SCAN+rVV10", "program": "dft", "energy_above_hull_meV_per_atom": 0, "magnetic_order": "none"}, "notes_on_the_results": {"notes": ["As the free layer relaxes it breaks or forms bonds (O–Sn goes from 2.35 to 2.87 Å), so it's no longer the crystal's layer. So the relaxed layer's figures are unreliable, and none is given as a value. Its structure is given as its runs left it.", "The layer changes its shape when it's freed, with atoms moving by up to 1.2 Å.", "Where the edges lie is less sure than the gap, since other valleys may come close.", "In HSE06, by the DFT code, at the same positions and without spin–orbit coupling, the layer's gap is 4.89 eV, direct or nearly so. The crystal's gap in HSE06 is 4.45 eV.", "In the DFT code's r²SCAN+rVV10, the layer's gap is 4.16 eV with spin–orbit coupling and 4.18 eV without."]}, "run_times": {"this_property": ["r²SCAN+rVV10 single point, 20 runs: from 9 s to 28 s (both of those: 28 atoms, 40 k-points) on 4 vCPUs, summing to 5.6 min.", "r²SCAN+rVV10 relaxation in a fixed cell, 11 runs: from 16 s (14 atoms, 20 k-points, cell with vacuum, 6 steps) to 85 s (14 atoms, 20 k-points, cell with vacuum, 8 steps) on 4 vCPUs, summing to 8.0 min.", "r²SCAN+rVV10 relaxation in a fixed cell (28 atoms, 40 k-points, 14 steps): 42 s on 16 vCPUs (AMD EPYC).", "r²SCAN+rVV10 single point with band energies, 6 runs (14 atoms, 20 k-points, cell with vacuum): from 13 s (bands at 29 k-points) to 20 s (bands at 61 k-points) on 16 vCPUs (AMD EPYC), summing to 1.7 min.", "HSE06 single point with band energies (14 atoms, 12 k-points, bands at 1 k-point, cell with vacuum): 21 s on 16 vCPUs (AMD EPYC).", "HSE06 single point (28 atoms, 16 k-points): 14 s on 16 vCPUs (AMD EPYC).", "r²SCAN+rVV10+SOC single point with band energies (14 atoms, 15 k-points, bands at 12 k-points, cell with vacuum): 31 s on 16 vCPUs (AMD EPYC).", "Together these used 1.8 vCPU-hours."]}}